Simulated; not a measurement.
{"formula": "Dy2Be2GeO7", "space_group": "P-42_1m", "property": "electric field gradients and quadrupole couplings", "method": {"name": "r²SCAN", "program": "our DFT code", "known_error": "In our tests on 74 crystals, 83 quadrupole couplings of various elements lay typically 10% from the measured ones, and within 25% four times in five, though small ones can be far off."}, "notes": ["The gradients are for atoms at rest. Vzz is the tensor's principal value of largest size. A coupling is the size of eQVzz/h, for the isotope's tabulated quadrupole moment Q (Stone, IAEA, INDC(NDS)-0833, 2021). A site's number counts its element's sites in the structure's order.", "Any hyperfine field from the 4f moments of Dy is left out.", "The remaining notes are on the crystal's structure and ground state.", "Dy is calculated as trivalent, with its 4f electrons held in the core, so their moment and levels are left out. Its PAW file is pslibrary's, regenerated with an added f projector that was set by agreement with VASP.", "The gap in r²SCAN is usually too narrow, but the 4f levels that are left out, above all Pr's and Tb's, can really lie inside a wide gap, and make the real one narrower still."], "values": {"sites": {"Dy": {"Vzz_1e21_V_per_m2": null}, "Be": {"Vzz_1e21_V_per_m2": -0.45, "asymmetry": 0.68, "isotope": "9Be", "quadrupole_coupling_size_MHz": 0.574, "highest_NQR_line_MHz": 0.308}, "Ge": {"Vzz_1e21_V_per_m2": -0.61, "asymmetry": 0.0, "isotope": "73Ge", "quadrupole_coupling_size_MHz": 2.91, "highest_NQR_line_MHz": 0.485}, "O1": {"Vzz_1e21_V_per_m2": 0.66, "asymmetry": 0.08, "Vzz_axis": "along c", "isotope": "17O", "quadrupole_coupling_size_MHz": 0.408, "highest_NQR_line_MHz": 0.122}, "O2": {"Vzz_1e21_V_per_m2": 1.15, "asymmetry": 0.77, "Vzz_axis": "at 42° to its shortest bond (to Be)", "isotope": "17O", "quadrupole_coupling_size_MHz": 0.71, "highest_NQR_line_MHz": 0.195}, "O3": {"Vzz_1e21_V_per_m2": 7.33, "asymmetry": 0.16, "Vzz_axis": "towards a neighbouring Ge", "isotope": "17O", "quadrupole_coupling_size_MHz": 4.54, "highest_NQR_line_MHz": 1.35}}}, "structure": {"cell": {"a": 7.382, "c": 4.777}, "sites": [["Dy", "4e", 0.1582, 0.6582, 0.4945], ["Be", "4e", 0.3648, 0.8648, 0.0479], ["Ge", "2a", 0, 0, 0], ["O", "2c", 0, 0.5, 0.8145], ["O", "4e", 0.3578, 0.8578, 0.7177], ["O", "8f", 0.0811, 0.1712, 0.7832]], "relaxed_in": "r²SCAN", "starting_structure": "a measured one from the Crystallography Open Database"}, "ground_state": {"method": "r²SCAN", "program": "our DFT code", "energy_above_hull_meV_per_atom": 0, "magnetic_order_without_4f_moments": "none"}, "notes_on_the_results": {"notes": ["In 10²¹ V/m², Vzz comes out as −25.2 (asymmetry 0.05) at Dy. That isn't given as a value, since the 4f electrons are frozen as a round shell, which leaves out their own gradient.", "By Löwdin's projections, O1's p orbital along the axis of Vzz holds 1.67 electrons, and the two across it 1.68 each on average; O2's p orbital along the axis of Vzz holds 1.66 electrons, and the two across it 1.69 each on average; O3's p orbital along the axis of Vzz holds 1.55 electrons, and the two across it 1.74 each on average. These counts move charge from anions to cations, so they compare only between sites with like neighbours, and to about 0.03 electron. In our tests an imbalance of under 0.2 electron followed the gradient poorly."]}, "run_times": {"this_property": ["Our DFT code, r²SCAN single point with electric field gradients (24 atoms, 144 k-points): 27 s on 4 vCPUs (AMD EPYC).", "Our DFT code, r²SCAN single point (24 atoms, 144 k-points): 41 s on 4 vCPUs (AMD EPYC).", "Together these used 4.5 vCPU-minutes."]}}